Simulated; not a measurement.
{"formula": "AgInS2", "space_group": "I-42d", "property": "an insulator's quasiparticle gap, with spin–orbit coupling", "method": {"name": "G₀W₀ with spin–orbit coupling, starting from the crystal as relaxed in r²SCAN", "program": "dft", "run_in": "G₀W₀ with spin–orbit coupling", "as_run": ["G₀W₀ from r²SCAN, by the DFT code, on the structure that r²SCAN relaxed in the DFT code, with the screening's full dependence on frequency and without phonons. Each band edge is then moved as spin–orbit coupling moves it in r²SCAN."], "by_quantity": ["band gap, least direct gap: G₀W₀ from r²SCAN, plus r²SCAN's shift by spin–orbit coupling"], "in_general": "One step of many-body perturbation theory corrects the band edges, usually r²SCAN's. With elements beyond Ni, each then moves as spin–orbit coupling moves it in r²SCAN. Excitons and phonons are left out. On 23 heavy-atom crystals it missed measured gaps by 0.2 eV on average and 0.9 at worst, mostly too wide. Beyond those, CsF's was 0.8 too narrow. Those tests extrapolated the basis, where this calculation takes the DFT code's correction for it, and their errors needn't hold where compact d or f levels form a band edge. The DFT code calculates the quasiparticle levels, and r²SCAN's with and without the coupling. Our own scripts extrapolate the first in k-points, apply the DFT code's correction for the incomplete basis, interpolate them onto the crystal's denser bands, and add the coupling's effect.", "caveats": ["No parameter was fitted to measurement, but r²SCAN is G₀W₀'s usual start here because it came nearest to measured gaps in tests, which may have included this crystal."]}, "notes": ["G₀W₀ from r²SCAN, by the DFT code, on the structure that r²SCAN relaxed in the DFT code, with the screening's full dependence on frequency and without phonons. Each band edge is then moved as spin–orbit coupling moves it in r²SCAN."], "caution": "Some of these results are doubtful; see the notes after them.", "values": {"band_gap_by_G₀W₀_plus_r²SCAN's_shift_by_spin–orbit_coupling_in_eV": 1.7, "least_direct_gap_by_G₀W₀_plus_r²SCAN's_shift_by_spin–orbit_coupling_in_eV": 1.7, "excess_of_the_least_direct_gap_over_the_band_gap_by_G₀W₀_plus_r²SCAN's_shift_by_spin–orbit_coupling_in_eV": 0}, "structure": {"cell": {"a": 5.897, "c": 11.328}, "sites": [["Ag", "4a", 0, 0, 0], ["In", "4b", 0, 0, 0.5], ["S", "8d", 0.2618, 0.25, 0.125]], "relaxed_in": "r²SCAN", "starting_structure": "a measured one from the Crystallography Open Database"}, "notes_on_the_results": {"notes": ["Band gap in G₀W₀, with spin–orbit coupling: 1.70 eV, direct, at Γ. Without the coupling the band gap is 1.71 eV. The steps and the error that follow are of that gap.", "In r²SCAN, G₀W₀'s two edge states lie 0.82 eV apart. With bare exact exchange in place of r²SCAN's exchange and correlation they would lie 7.5 eV apart, so screening takes back 5.8 eV. The quasiparticles' weights Z are 0.74 at the top and 0.78 at the bottom.", "Convergence: 64 k-points, with the screening and the empty bands cut off at 100 eV, give an unconverged 1.28 eV between the final edge states. Extrapolating the mesh, from 32 and 64 points, changes that by +0.07 eV. The DFT code's own correction for the incomplete basis, taken from two further runs on that finer mesh, one without it and one with it and with the program's own choice of bands and screening cutoff, changes those states' separation by +0.37 eV. The numerical error is about ±0.26 eV, mostly from the basis. That error's share from the basis isn't measured for this crystal, but is taken as 40% of the correction, and at least 0.25 eV.", "The compact d levels of Ag converge very slowly with the basis in GW, so where they form a band edge, the gap rests on the DFT code's correction for that basis, and may be off by a few tenths of an eV."], "on_the_method": {"caveats": ["The compact d levels of Ag converge very slowly with the basis in GW, so where they form a band edge, the gap rests on the DFT code's correction for that basis, and may be off by a few tenths of an eV.", "The numerical error is about ±0.26 eV, mostly from the basis. That error's share from the basis isn't measured for this crystal, but is taken as 40% of the correction, and at least 0.25 eV."], "uncertainty_of_the_calculation": {"band gap": "0.26 eV"}}}, "run_times": {"this_calculation": ["G₀W₀@r²SCAN quasiparticle energies with their ground state (8 atoms, 32 k-points, 491 bands, 100 eV screening cutoff): 66 s on 4 vCPUs (Intel Xeon).", "G₀W₀@r²SCAN quasiparticle energies with their ground state (8 atoms, 4×4×4 k-mesh, 491 bands, 100 eV screening cutoff): 15 s on 16 vCPUs (AMD EPYC).", "G₀W₀@r²SCAN quasiparticle energies without the basis correction, with their ground state (8 atoms, 4×4×4 k-mesh, 491 bands, 100 eV screening cutoff): 96 s on 4 vCPUs (Intel Xeon).", "G₀W₀@r²SCAN quasiparticle energies with the basis correction, with their ground state (8 atoms, 4×4×4 k-mesh, 294 bands, 100 eV screening cutoff): 69 s on 4 vCPUs (Intel Xeon).", "r²SCAN single point with band energies (8 atoms, 147 k-points, bands at 10 k-points): 13 s on 4 vCPUs (Intel Xeon).", "r²SCAN+SOC single point with band energies (8 atoms, 75 k-points, with a search for the band edges over many further k-points): 31 s on 16 vCPUs (Intel Xeon).", "Together these used 29 vCPU-minutes."]}}